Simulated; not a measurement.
{"formula": "CsCoPdF6", "space_group": "Imma", "property": "effective masses", "method": {"name": "r²SCAN+U without spin–orbit coupling or phonons, as the bare bands' conductivity masses, averaged over each edge's carriers at 300 K", "program": "The DFT code and BoltzTraP2 26.3.1"}, "notes": ["A carrier's mass is the harmonic mean over directions.", "The distance to the next band is the least at one k-point, among the states within 0.1 eV of the edge.", "The masses are averaged over magnetic domains.", "The moments are held in their order, which a real crystal may have lost at 300 K. Another order, even of nearly the same energy, can halve or double a heavy mass.", "These masses can depend strongly on the U, and with the same U two codes differed by a quarter in one of our tests. Real carriers in such a crystal may hop as small polarons, which are left out.", "Coordinates of k are in the reciprocal axes of the conventional cell.", "The remaining notes are on the crystal's structure and ground state.", "r²SCAN+U can choose the wrong magnetic order, or give one to a crystal that really has none."], "caution": "Some of these results are doubtful; see the notes after them.", "values": {"electron_mass_mₑ": 8.1, "electron_masses_by_direction_mₑ": {"along c": 5.0, "along a": 11, "along b": 12}, "electron_density_of_states_mass_mₑ": 8.9, "effective_density_of_conduction_states_at_300_K_per_cm3": 6.7e+20, "conduction_bottom_at": "zone-boundary point k = (0, 0, 1)", "distance_to_the_next_conduction_band_of_its_spin_eV": 0.45, "hole_mass_mₑ": 3.3, "hole_masses_by_direction_mₑ": {"along b": 1.2, "along c": 16, "along a": 33}, "hole_density_of_states_mass_mₑ": 6.0, "effective_density_of_valence_states_at_300_K_per_cm3": 3.7e+20, "valence_top_at": "zone-boundary point k = (0, 0.5, 0.5)", "distance_to_the_next_valence_band_of_its_spin_eV": 0.17}, "structure": {"cell": {"a": 7.303, "b": 7.87, "c": 10.303}, "sites": [["Cs", "4e", 0, 0.25, 0.6168], ["Co", "4c", 0.25, 0.25, 0.25], ["Pd", "4a", 0, 0, 0], ["F", "4e", 0, 0.25, 0.3193], ["F", "4e", 0, 0.25, 0.9177], ["F", "16j", 0.1977, 0.0577, 0.1227]], "relaxed_in": "r²SCAN+U (U = 2.3 eV on Co)", "starting_structure": "a calculated one from the Alexandria database"}, "ground_state": {"method": "r²SCAN+U", "program": "dft", "energy_above_hull_meV_per_atom": 18, "magnetic_order": "antiferromagnetic"}, "notes_on_the_results": {"notes": ["HSE06 puts the valence top at zone-boundary point k = (0, 0, 1), so the holes' masses may differ from these.", "The gap of these bands, 0.85 eV, is well under HSE06's, 1.94, but HSE06 can overstate the gaps of such compounds, so either may be the nearer.", "The remaining notes are on the crystal's structure and ground state.", "The crystal has moments on Pd, which has no U, and in our tests on such compounds the gap in r²SCAN+U was typically a third of HSE06's."], "on_the_method": {"known_error": "We have no test on magnets or on bands as narrow as its electrons' and holes', whose masses depend strongly on the functional and the U, and whose real carriers often hop as small polarons."}}, "run_times": {"this_property": ["r²SCAN+U single point with band energies, 5 runs (18 atoms, 144 k-points, spin-polarised): from 44 s (bands at 98 k-points) to 1.9 min (bands at 320 k-points) on 16 vCPUs, summing to 5.8 min.", "BoltzTraP2, band interpolation and Boltzmann transport (18 atoms, 6 bands, 624 irreducible k-points): 7 s on 4 vCPUs (Intel Xeon).", "Together these used 94 vCPU-minutes."]}}